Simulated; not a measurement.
{"property": "migration barrier of a dopant or an impurity", "host": "LaAlO3", "host_structure": "rhombohedral", "guest": "Sb", "defect": "interstitial Sb", "charge": 1, "unpaired_electrons": 0, "choice_of_charge": "A rough first look in r²SCAN tried the charges +5, +3, +1 and −1. This one was taken as the lowest of those over part of the gap. It needn't be the stable one at a given Fermi level.", "definition": "The highest point of the lowest path that was found on which the guest can travel without end in at least one direction, counted from the defect's lowest form (a form is a relaxed local minimum), at a fixed charge and spin. As for diffusion in equilibrium, the path needn't pass through that form, though a guest that starts there has to get out of it first. The guest may take a host atom's site while that atom stays beside it (within 3.3 Å for the lowest form, unless the path has a lower one, and about 4.7 Å on the way, or 0.3 Å more in the larger cell). It leaves out the energy to form the defect, and any trapping at others.", "method": "Plane-wave PAW DFT in our DFT code, on the host's r²SCAN lattice, with the supercell fixed and all atoms free. Forms were relaxed from many starts and joined by climbing-image elastic bands, in r²SCAN at 420 eV, in 80 sites with one mean-value k-point. The search then went on from its low forms and hops in 270 sites with the Γ point. In all it took 80 relaxations and 60 bands in r²SCAN. r²SCAN's barrier is from single points on the deciding structures, at 520 eV with one mean-value k-point. HSE06's adds to each of those the change from r²SCAN to HSE06 in the 80-site cell, where both relaxed the forms and the bands. HSE06 had no search of its own. The barrier has no spin polarisation. Single points at 420 eV, with the searches' k-points, then tested the lowest form and the highest saddle against r²SCAN's triplet and, if that lay under 2.5 eV above, against a start with opposite spins. Warnings about magnetism can come from those. A charged cell has a uniform background, and no correction, which would nearly cancel in a barrier. There is no zero-point, thermal, spin–orbit or added dispersion term.", "known_errors": "Against measured barriers of interstitials, r²SCAN missed 13 in covalent semiconductors, mostly silicon, by 0.11 eV on average (at worst 0.75 too low); 5 of H, Li and He in TiO₂, SnO₂ and In₂O₃ by 0.42 eV on average (at worst 1.15 too low); and 10 loosely measured ones, most in nitrides, by 0.43 eV on average (at worst 1.15 too low). HSE06 did about as well. None was of a halogen or in HfO₂, ZrO₂ or Al₂O₃, and a measured barrier can include trapping or be along a harder direction. The search can miss a lower form or path. A second one, with other random starts and twice the effort, moved 3 of 97 barriers by over 0.1 eV. VASP, on the same structures, came within 0.02 eV of 18 r²SCAN barriers of closed-shell defects in hosts with a gap, on average, and 0.11 at worst.", "doubts": ["Some of these results are doubtful; see the notes after them."], "migration_barrier_eV": {"r2SCAN": 1.79, "HSE06": null}, "r2SCAN_barrier_is_for_travel": "in all three dimensions, to within about 0.05 eV", "why_null": {"HSE06": "In the smaller cell the highest point of its hop was an end that had to be held in place, so HSE06's change wasn't taken at a saddle."}, "directions": {"about": "These are r²SCAN's as relaxed, and those by extent count from form A. Directions and planes are in the conventional cell, and stand for their equivalents, which together may span more dimensions than one path does. All but the lowest had a lighter search, and so are upper bounds.", "r2SCAN_barriers_by_extent_of_travel_eV": {"within the (0 0 1) plane": 1.78, "in all three dimensions": 1.79}}, "path": {"about": "Structures and energies here are r²SCAN's as relaxed, before the final single points, and energies count from form A. A letter stands for all of a form's copies by symmetry, and a hop may be taken either way. Up to five of the lowest forms are listed, with those on the path. Other atoms than those named may lie well off their sites.", "forms": {"A": {"r2SCAN_energy_eV": 0.0, "is": "Sb between the sites. Nearest to the guest are 4 O at 2.16 to 2.17 Å."}, "B": {"r2SCAN_energy_eV": 1.59, "is": "Sb between the sites. Nearest to the guest are 3 O at 2.01 to 2.11 Å and 1 Al at 2.30 Å."}, "C": {"r2SCAN_energy_eV": 1.64, "is": "Sb between the sites. Nearest to the guest are 3 O at 2.01 to 2.10 Å and 1 Al at 2.29 Å."}, "D": {"r2SCAN_energy_eV": 1.74, "is": "Sb between the sites. Nearest to the guest are 3 O at 2.07 to 2.08 Å and 1 Al at 2.25 Å."}, "E": {"r2SCAN_energy_eV": 1.75, "is": "Sb between the sites. Nearest to the guest are 3 O at 2.07 to 2.08 Å and 1 Al at 2.25 Å."}}, "hops": [{"hop": 1, "between": ["E", "A"], "largest_moves": "Sb by 1.8 Å", "r2SCAN_energies_along_it_eV": [1.75, 1.77, 1.63, 1.61, 1.22, 0.2, 0.04, 0.05, 0.0]}, {"hop": 2, "between": ["B", "E"], "largest_moves": "O by 0.9 Å, O by 0.8 Å and Sb by 0.6 Å", "r2SCAN_energies_along_it_eV": [1.59, 1.61, 1.68, 1.78, 1.75], "is_the_highest": true}, {"hop": 3, "between": ["A", "B"], "largest_moves": "Sb by 1.4 Å", "r2SCAN_energies_along_it_eV": [0.0, 0.03, 0.06, 0.27, 1.17, 1.72, 1.59]}], "a_sequence_of_hops_that_repeats": [1, 2, 3, 3, 2, 1], "at_the_highest_saddle": "Nearest to the guest are 3 O at 2.03 to 2.10 Å and 1 Al at 2.26 Å."}, "r2SCAN_as_relaxed_by_sites_in_the_supercell_eV": {"80": 2.31, "270": 1.78, "80, for the larger cell's form and saddle": 2.36}, "structures": {"about": "The cells are the host's r²SCAN ones. The atoms are those within 4.5 Å of the guest, in Å from it, as r²SCAN relaxed them. The saddle needn't lie beside the lowest form.", "space_group": "R-3c (167)", "conventional_cell_ang": [[5.368, 0.0, 0.0], [-2.684, 4.649, 0.0], [0.0, 0.0, 13.11]], "supercell_ang": [[-8.052, -4.649, 13.11], [-8.052, 4.649, -13.11], [0.0, -9.297, -13.11]], "lowest_form": ["Sb 0.00 0.00 0.00", "O 0.07 1.73 1.30", "O -0.07 -1.73 -1.30", "O 1.60 0.85 -1.19", "O -1.60 -0.85 1.19", "La -1.93 1.13 -1.57", "La 1.93 -1.13 1.57", "Al 1.41 -0.82 -2.30", "Al -1.41 0.81 2.30", "Al 1.40 2.45 0.00", "Al -1.40 -2.45 0.01", "O -0.10 2.98 -1.12", "O 0.10 -2.98 1.12", "O 0.05 0.15 -3.29", "O -0.04 -0.15 3.29", "O -2.63 1.69 1.08", "O 2.63 -1.69 -1.08", "O -2.78 -1.67 -1.11", "O 2.78 1.67 1.11", "La 1.33 2.33 -3.28", "La -1.33 -2.33 3.28", "La -1.34 3.87 1.08", "La 1.34 -3.87 -1.08", "La -1.35 -2.33 -3.31", "La 1.35 2.32 3.31", "La 4.06 0.76 -1.09", "La -4.06 -0.76 1.10", "O -1.28 2.27 3.41", "O 1.28 -2.27 -3.41", "O 1.29 3.97 1.00", "O -1.29 -3.98 -1.00", "O 2.79 -0.10 -3.28", "O -2.79 0.10 3.28", "O 2.61 3.23 -1.14", "O -2.61 -3.23 1.14", "O -2.71 -0.10 -3.38", "O 2.71 0.10 3.38", "O -4.15 0.73 -1.04", "O 4.15 -0.73 1.04", "O -2.85 3.25 -1.18", "O -1.48 2.45 -3.45", "O 1.48 -2.45 3.46", "O 2.86 -3.25 1.18"], "highest_saddle": ["Sb 0.00 0.00 0.00", "O 1.90 0.48 0.54", "O -0.01 -0.29 -2.04", "O -1.43 0.80 1.32", "Al 0.02 2.16 -0.65", "La 0.11 -2.56 0.97", "O 0.35 2.96 0.80", "O -1.51 2.38 -1.30", "O 1.29 2.28 -1.75", "La -2.73 -0.35 -1.53", "O -2.42 -1.90 0.77", "O 1.34 -2.60 -1.29", "O 1.27 -1.12 2.78", "La 2.85 -0.38 -1.59", "Al 0.09 -1.98 -2.63", "Al -2.68 -0.37 1.93", "La 0.11 1.29 3.06", "O -1.33 -2.67 -1.55", "Al 2.81 -0.40 1.86", "O 2.90 -2.00 0.83", "O -1.42 -1.15 3.13", "O -3.89 0.38 0.58", "La -2.72 2.80 0.82", "La 0.08 1.29 -3.78", "La 2.84 2.81 0.76", "O 2.63 1.24 2.91", "O 1.57 -1.27 -3.67", "Al -2.62 -3.41 -0.37", "O -1.23 -1.33 -3.92", "O 4.33 0.36 0.91", "Al 2.79 -3.44 -0.39", "Al 0.06 -1.87 4.06", "O -2.98 1.16 3.12", "O -2.42 1.18 -3.57"]}, "notes_on_the_results": {"doubts": ["r²SCAN's barrier changed by -0.58 eV from the smaller supercell to the larger, so it may not be converged in the cell's size.", "The lowest form's or the saddle's largest moves, in the smaller cell and then in HSE06, add up to over 0.8 Å, so HSE06's value is less sure."]}, "warnings_in_any_run_including_those_set_aside": {"cutoff_below_recommended": "The cutoff of 420 eV is below the recommended 500 eV.", "neb_end_point": "The last end point has a residual force of 1.04 eV/Å, so the barrier from this end point is underestimated.", "barrier_in_doubt": "The path is highest at an end point, so it has no barrier, to the accuracy of force_tolerance.", "lost_moment": "An atom or the cell lost its initial magnetic moment."}, "run_times": ["a first look at one charge, with several r²SCAN relaxations side by side, in our DFT code (81 atoms): 174 s on 16 vCPUs (AMD EPYC).", "a stretch of the search, which is many r²SCAN relaxations and elastic bands, in our DFT code, 4 runs (81 to 271 atoms): 1,832 to 7,002 s each on 16 vCPUs (AMD EPYC).", "r²SCAN single point, in our DFT code, 2 runs (81 atoms): 18 to 27 s each on 16 vCPUs (AMD EPYC).", "r²SCAN single point, at the higher cutoff and on the finer mesh, in our DFT code, 4 runs (271 atoms): 87 to 94 s each on 16 vCPUs (AMD EPYC).", "relaxations in r²SCAN and then in HSE06, in our DFT code (81 atoms): 77 s on 16 vCPUs (AMD EPYC).", "elastic bands in r²SCAN and then in HSE06, with their ends' relaxations, in our DFT code, 3 runs (81 atoms): 348 to 522 s each on 16 vCPUs (AMD EPYC).", "HSE06 single point, in our DFT code (81 atoms): 53 s on 16 vCPUs (AMD EPYC).", "r²SCAN single points that test a closed shell against spin-polarised states, in our DFT code (271 atoms): 370 s on 16 vCPUs (AMD EPYC).", "r²SCAN and HSE06 single points that test a closed shell against spin-polarised states, in our DFT code, 2 runs (81 atoms): 195 to 207 s each on 16 vCPUs (AMD EPYC)."]}